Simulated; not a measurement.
{"title": "Selective deposition: a molecule's loss from a full layer of AcOH [acetic acid] on bare Pt(111), by heat", "notation": "A star marks what is bound to the surface. Where an atom or a bond is called the face's, it may be the layer's.", "scope": "Only a few sorts of loss were searched, and “the by-product” is whatever leaves the layer. The molecule's going back as it came isn't among them. What a scission leaves on the metal wasn't followed further. No other isomer of what leaves was searched.", "series": [{"series": "Selective deposition: a molecule's loss from a layer of AcOH [acetic acid] on each surface, by heat", "what_changes": "the surface"}, {"series": "Selective deposition: a molecule's loss from a layer of each inhibitor on bare Pt(111), by heat", "what_changes": "the inhibitor"}], "method": {"slab": "The slab was cut from the bulk crystal, with 4 atomic layers. The lowest 2 are held at the bulk's places. Its pattern was then repeated in a wider cell. It carries a layer of C₂H₃O₂ from AcOH, held by O–Pt bonds (AcOH → C₂H₃O₂* + ½ H₂), with 12 in the cell, or 7.2 per nm². Learned potentials proposed that packing, and it's full by our own criterion. For each sort of loss up to three molecules were tried, from the half that the potential finds better held (or the nearest pairs, for a disulfide), and the easiest is given. A weaker one may go sooner, and the last ones later. For this record DFT relaxed all but the 50 held atoms of the slab's 184 (Pt₁₀₀C₂₄H₃₆O₂₄), in a periodic cell of 13.88 by 13.88 Å at 120° (1.67 nm²) that is 27.5 Å high.", "dft": "Plane-wave PAW DFT, with a cutoff of 570 eV (around which the plane waves fade out), a 2×2 mesh of k-points shifted from Γ by 0.5 and 0.5 of a step, Gaussian smearing of 0.2 eV and a dipole correction. Each gas is one molecule in a box, at the same cutoff. Structures were converged on r²SCAN+rVV10's own forces, to 0.03 eV/Å unless a doubt says otherwise, by our optimiser, in which a learned potential only chooses the next point. Each energy is then a single point with a search for lower electronic states, magnetic ones included. The values in optB88-vdW, rev-vdW-DF2 and RPBE are such single points on r²SCAN+rVV10's structures, and not those methods' own minima or saddles. RPBE has no dispersion term, so can put a state that dispersion binds, as it does a large adsorbed molecule, far too high.", "search_for_reactions": "The sorts of reaction were chosen by rule, from the molecule's groups and the face's sites. Each was searched with the potential PET-MAD (PET-MAD-S 1.6, learned from r²SCAN without spin), with D3(BJ) added, from many conformers at a few sites of each kind, by climbing from half-made bonds and by driving them. DFT followed the likeliest paths of the likeliest sorts, going by their tops and by how firmly their products are held. A product is its own path's, and a lower one may lie at another site. A saddle has a negative curvature in DFT, and was followed down on both sides. No barrier was searched for between the layer and a path's own start. A lower path, or another reaction altogether, may exist.", "warnings": "The optimiser's points go through the program's interface for dynamics, which can warn of a trajectory's energy whenever the search jumps to an unrelated structure. A real change of electronic state at a given structure shows against its single point, and is then listed as a doubt.", "states": "All of these are r²SCAN+rVV10's, unless a key names another method. An atom's number is its place in the cell, and a bonded neighbour is any atom within about 1.3 times the sum of the covalent radii, which at a saddle can be a mere contact. Energies count from the surface before the step, with any arriving gas far away. An imaginary wavenumber is from DFT's curvature along a direction that the optimiser's model gave, so its size is a lower limit. Where a molecule has no bound empty level, its LUMO is a state of its box. The dipole is the whole cell's, and is positive where its positive end is on top. Lists of vibrations hold the other atoms still, and so can give a smaller imaginary one. Positions are those of the molecule and the atoms that hold it, with the vacuum along +z."}, "known_errors": ["This method's transition states missed our check against measurements: r²SCAN+rVV10 put 18 of 19, mostly of small molecules on silicon and metals, lower against the gas than experiments do, and was off by 0.38 eV on average (76% of their mean size, or 3.7 decades in a rate at 250 °C), and rev-vdW-DF2 by 0.30 eV (59%). A second check judged r²SCAN+rVV10's mean errors by pass marks that we fixed beforehand. Its measurements are mostly of small molecules, and its desorptions mostly of weakly bound ones, near 200 K. The 55 free-energy barriers to desorption from metals were 22% off, mostly too high, which passes, but is no better than guessing one value for all (rev-vdW-DF2 was 30% off, mostly too low, and misses). Without Au and Ag r²SCAN+rVV10's error is 32%, which would miss. The 31 on bare oxides and graphite were 18% off, which passes (rev-vdW-DF2 was 29% off, and misses). The 20 prefactors of desorption were 1.5 decades off, mostly too high, which only just passes, but is no better than guessing one value for all. The 16 free-energy barriers to a first reaction on metals were 26% off, mostly too low, which misses (rev-vdW-DF2 was 26% off, mostly too low, and misses). The 14 free-energy barriers to a layer's decomposition on metals were 51% off, mostly too high, which misses, and is no better than guessing one value for all (rev-vdW-DF2 was 50% off, and misses). The worst was four times too high, in a perfect layer that left its fragments no free site, and 3 more layers gave no value. The 10 chances that a precursor reacts at a collision were 4.2 decades off, too high in 8, which misses, and is no better than guessing one value for all (rev-vdW-DF2 was 4.0 decades off, too high in 8, and misses). About half of those references are our estimates from the dose that saturates a face, whereas the calculation is for its best site. The 12 chances that H₂ or CH₄ reacts at a collision with a metal were 1.6 decades off, too high in 12, which passes (rev-vdW-DF2 was 1.0 decades off, too high in 10, and passes). The 43 full layers' densities were 27% off, which misses. On metals the outcome was right for 42 of 43 molecules that react on heating, and 18 of 27 that leave whole, which misses. Another 5 of its slowest cases hadn't ended. No rate was checked for a precursor of Mo, Ru or Hf, on a native oxide, or for any precursor on a layer.", "Outside the rates, energies are electronic ones, extrapolated to no smearing, with no zero-point, thermal or entropy terms and no spin–orbit coupling. They hold for this slab and coverage, and the slab's size wasn't varied for this case.", "The layer is one small, perfect patch, and its neighbours' rearranging adds noise to every energy. A molecule beside a gap, a step or an earlier loss may go much sooner. One that has made further bonds to the face or to its neighbours, which this layer leaves out, may go much later.", "These are calculated steps on ideal slabs, and no forecast of whether or where a film grows, even where the methods agree. A rule that we built on such steps called 22 of 50 published cases of selective deposition rightly (44%), where always saying “no selectivity” gets 25."], "doubts": ["An acid's layer on a metal may also decompose by C–H scission, which wasn't searched, and so may go far sooner than this.", "Some of these results are doubtful; see the notes after them."], "reactions": [{"sort": "C–C scission", "equation": "C₂H₃O₂* → CH₃* + CO₂", "reacting_bonds": {"where_the_path's_search_began": "with the C brought to a Pt atom bonded to nine Pt, for the second molecule that was tried", "bonds_to_break": ["C151–C150"], "pairs_that_the_search_drew_together": ["C150–Pt100"], "bonds_free_to_break_or_stay": ["O152–Pt98", "O153–Pt85"]}, "outcome": "One saddle was found on the path.", "doubts": ["Some of these results are doubtful; see the notes after them."], "values": [{"quantity": "energy of the highest saddle, from the surface before it", "eV": {"r²SCAN+rVV10": 2.53, "optB88-vdW": 2.51, "rev-vdW-DF2": 2.45, "RPBE": 2.72}, "agreement": "The slab's 3 methods with dispersion agree on the sign, and span 0.08 eV, or 3% of r²SCAN+rVV10's value. RPBE, without dispersion, has the same sign as r²SCAN+rVV10."}, {"quantity": "reaction energy with all the products on the surface, from the surface before it", "eV": {"r²SCAN+rVV10": 0.39, "optB88-vdW": 0.2, "rev-vdW-DF2": 0.23, "RPBE": -0.32}, "agreement": "The slab's 3 methods with dispersion agree on the sign, and span 0.19 eV, or 49% of r²SCAN+rVV10's value. RPBE, without dispersion, has the opposite sign to r²SCAN+rVV10."}, {"quantity": "reaction energy with the by-product in the gas, from the surface before it", "eV": {"r²SCAN+rVV10": 0.66, "optB88-vdW": 0.49, "rev-vdW-DF2": 0.43, "RPBE": -0.52}, "agreement": "The slab's 3 methods with dispersion agree on the sign, and span 0.23 eV, or 35% of r²SCAN+rVV10's value. RPBE, without dispersion, has the opposite sign to r²SCAN+rVV10."}, {"quantity": "desorption energy of the by-product, which includes the surface's relaxation afterwards, with no barrier searched for", "eV": {"r²SCAN+rVV10": 0.26, "optB88-vdW": 0.29, "rev-vdW-DF2": 0.2, "RPBE": -0.2}, "agreement": "The slab's 3 methods with dispersion agree on the sign, and span 0.09 eV, or 35% of r²SCAN+rVV10's value. RPBE, without dispersion, has the opposite sign to r²SCAN+rVV10."}], "states": [{"state": "the path's start", "is": "a minimum", "energy_eV": 0.5, "lengths_Å": {"C151–C150": 1.5, "C150–Pt100": 3.37, "O152–Pt98": 2.06, "O153–Pt85": 4.88}}, {"state": "the saddle", "is": "a saddle", "energy_eV": 2.53, "lengths_Å": {"C151–C150": 2.0, "C150–Pt100": 2.18, "O152–Pt98": 2.18, "O153–Pt85": 4.23}, "imaginary_wavenumber_per_cm": 784, "bonded_neighbours_Å": {"Pt85": "9 Pt at 2.70 to 2.77", "Pt98": "O152 2.18, 9 Pt at 2.69 to 2.84", "Pt100": "H156 1.96, C150 2.18, 9 Pt at 2.69 to 2.94", "C150": "H154 1.08, H155 1.09, H156 1.12, Pt100 2.18", "C151": "O153 1.19, O152 1.21", "O152": "C151 1.21, Pt98 2.18", "O153": "C151 1.19"}, "bader_charges_e": {"Pt85": -0.02, "Pt98": 0.18, "Pt100": 0.11, "C150": -0.31, "C151": 2.09, "O152": -1.16, "O153": -1.21}, "work_function_eV": 3.47, "dipole_e_Å": 2.22, "other_bonds_since_the_reactants": "Pt100–H156 formed"}, {"state": "the path's end", "is": "a minimum", "energy_eV": 0.39, "lengths_Å": {"C151–C150": 3.2, "C150–Pt100": 2.07, "O152–Pt98": 5.05, "O153–Pt85": 5.74}, "bonded_neighbours_Å": {"Pt85": "9 Pt at 2.70 to 2.77", "Pt98": "9 Pt at 2.70 to 2.79", "Pt100": "C150 2.07, 9 Pt at 2.70 to 2.94", "C150": "H155 1.09, H156 1.09, H154 1.09, Pt100 2.07", "C151": "O152 1.16, O153 1.16", "O152": "C151 1.16", "O153": "C151 1.16"}, "bader_charges_e": {"Pt85": -0.01, "Pt98": -0.01, "Pt100": 0.12, "C150": -0.12, "C151": 2.34, "O152": -1.18, "O153": -1.18}, "work_function_eV": 3.3, "dipole_e_Å": 2.37}, {"state": "the surface after the step", "is": "a minimum", "lengths_Å": {"C150–Pt100": 2.07}, "bonded_neighbours_Å": {"Pt85": "9 Pt at 2.70 to 2.77", "Pt98": "9 Pt at 2.69 to 2.79", "Pt100": "C150 2.07, 9 Pt at 2.69 to 2.95", "C150": "H155 1.09, H156 1.09, H154 1.09, Pt100 2.07"}, "bader_charges_e": {"Pt85": -0.01, "Pt98": -0.01, "Pt100": 0.11, "C150": -0.11}, "work_function_eV": 3.28, "dipole_e_Å": 2.39}, {"state": "the leaving gas", "is": "a molecule of CO₂", "bonded_neighbours_Å": {"C151": "O153 1.16, O152 1.16", "O152": "C151 1.16", "O153": "C151 1.16"}, "bader_charges_e": {"C151": 2.34, "O152": -1.17, "O153": -1.17}, "homo_lumo_gap_eV": {"r²SCAN+rVV10": 9.0}}], "vibrations_at_its_top": {"method": "r²SCAN+rVV10, harmonic, with imaginary wavenumbers written as negative", "moving_atoms": "C2H3O2", "zero_point_energy_less_the_reactants_eV": -0.12, "wavenumbers_per_cm": [3192, 3044, 2716, 1985, 1379, 1349, 1270, 1151, 753, 728, 585, 549, 450, 396, 274, 239, 213, 186, 124, 74, -785]}, "positions_Å": {"the saddle": "Pt85 8.24 6.41 12.71; Pt98 6.85 8.80 12.77; Pt100 9.54 8.76 12.91; C150 9.41 8.48 15.07; C151 7.53 8.13 15.67; O152 6.73 8.67 14.95; O153 7.63 7.58 16.73; H154 9.63 7.53 15.53; H155 9.29 9.36 15.70; H156 10.44 8.67 14.65", "the surface after the step": "Pt85 8.26 6.42 12.70; Pt98 6.91 8.80 12.71; Pt100 9.59 8.75 12.94; C150 9.17 8.54 14.96; H154 8.10 8.36 15.10; H155 9.45 9.49 15.43; H156 9.75 7.70 15.33"}, "notes_on_the_results": {"doubts": ["The path's start lies 0.50 eV above the surface before the step. No path up to it was converged, so a higher saddle may lie there."]}}, {"sort": "C–O scission, with which other bonds in the layer change too", "equation": "C₂H₃O₂* → C₂H₂O + HO*", "reacting_bonds": {"where_the_path's_search_began": "with the C brought to a Pt atom bonded to one O and nine Pt, for the second molecule that was tried", "bonds_to_break": ["C151–O152"], "pairs_that_the_search_drew_together": ["C151–Pt85"]}, "outcome": "One saddle was found on the path.", "doubts": ["Some of these results are doubtful; see the notes after them."], "values": [{"quantity": "energy of the highest saddle, from the surface before it", "eV": {"r²SCAN+rVV10": 3.59, "optB88-vdW": 3.31, "rev-vdW-DF2": 3.31, "RPBE": 3.14}, "agreement": "The slab's 3 methods with dispersion agree on the sign, and span 0.28 eV, or 8% of r²SCAN+rVV10's value. RPBE, without dispersion, has the same sign as r²SCAN+rVV10."}, {"quantity": "reaction energy with all the products on the surface, from the surface before it", "eV": {"r²SCAN+rVV10": 2.21, "optB88-vdW": 1.78, "rev-vdW-DF2": 1.94, "RPBE": 1.32}, "agreement": "The slab's 3 methods with dispersion agree on the sign, and span 0.43 eV, or 19% of r²SCAN+rVV10's value. RPBE, without dispersion, has the same sign as r²SCAN+rVV10."}], "states": [{"state": "the saddle", "is": "a saddle", "energy_eV": 3.59, "lengths_Å": {"C151–O152": 2.86, "C151–Pt85": 4.25}, "imaginary_wavenumber_per_cm": 472, "bonded_neighbours_Å": {"Pt85": "O152 2.08, 9 Pt at 2.67 to 2.89", "C151": "O153 1.14, C150 1.36", "O152": "Pt98 2.05, Pt85 2.08, Pt100 2.11"}, "bader_charges_e": {"Pt85": 0.19, "C151": 1.05, "O152": -0.87}, "work_function_eV": 2.89, "dipole_e_Å": 2.75, "other_bonds_since_the_reactants": "Pt100–O152 formed, and Pt85–O153 parted"}, {"state": "the path's end", "is": "a minimum", "energy_eV": 2.21, "lengths_Å": {"C151–O152": 3.66, "C151–Pt85": 5.4}, "bonded_neighbours_Å": {"Pt85": "O152 2.15, 9 Pt at 2.67 to 2.96", "C151": "O153 1.17, C150 1.30", "O152": "H154 0.98, Pt98 2.12, Pt85 2.15"}, "bader_charges_e": {"Pt85": 0.19, "C151": 0.72, "O152": -1.0}, "work_function_eV": 3.67, "dipole_e_Å": 2.04, "other_bonds_since_the_reactants": "Pt85–O152 and O152–H154 formed, and Pt85–O153 and C150–H154 parted"}], "notes_on_the_results": {"doubts": ["The path's start lies 0.92 eV above the surface before the step. No path up to it was converged, so a higher saddle may lie there.", "By the path's end, O152–H154 formed, and C150–H154 parted too. The energies include that.", "At the saddle none of the step's own bonds is clearly forming or breaking: each is either well beyond a bond's length or little changed by the unstable mode, in which H154 moves most. So it's either a very loose saddle or that of another motion on the way, such as a group's turning. Values that rest on it are this path's, and a better path may lie lower."]}}], "rates": {"about": "Rates are by transition-state theory, from each named method's energies on r²SCAN+rVV10's structures, with a value for each temperature. The spread is the range of the methods' logarithms. rev-vdW-DF2 and optB88-vdW are close kin, so their agreement shows little. Gases are ideal, with their translation, rigid rotation, symmetry number and spin. Calculated vibrations are r²SCAN+rVV10's harmonic ones, of the whole molecule and of the surface's light atoms that it engages. A small imaginary one counts as real, and any under 50 cm⁻¹ is raised to that. Estimated vibrations come from a rule of ours, which turns a gas's rigid motions into soft vibrations and is fitted to calculated ones, so their prefactors are only typical ones. On 919 calculated states, most of them outside that fit, it misses the free energy's thermal part by 12% on average (about 13-fold in a rate at 280 °C), and by far more with bulky ligands, so it's shifted to match a like calculated state where there is one. Every site is taken to cover 0.2 nm², to match the calculated one, to ignore its neighbours and to trap each molecule that strikes it while it's empty. Desorption follows from that by detailed balance. “At once” marks a constant over kT/h, about 10¹³ s⁻¹, where this theory fails and no spread is given. A reaction's rate is how fast an unreacted site is converted for good, if that were its only reaction. A product can fall back until its by-product leaves, or until a further step uses it up, which is assumed to take a second. Only the time that a site spends unreacted is counted, so a rate can exceed that step's. A layer's group that leaves as a molecule counts as lost only once it's in the gas. Tunnelling, other conformers and a weakly bound molecule's free gliding are left out, so the spread isn't the whole error. These are single steps on an ideal face, and not rates of growth.", "celsius": [150, 250, 350, 450], "reactions": [{"equation": "C₂H₃O₂* → CH₃* + CO₂", "vibrations": "calculated", "over_its_transition_state": {"log10_prefactor_per_second_at_250_C": 13.4, "arrhenius_activation_energy_eV_at_250_C": {"r²SCAN+rVV10": 2.46, "rev-vdW-DF2": 2.37, "optB88-vdW": 2.43}, "log10_rate_constant_per_second": {"r²SCAN+rVV10": [-15.8, -10.2, -6.4, -3.7], "rev-vdW-DF2": [-14.8, -9.4, -5.8, -3.1], "optB88-vdW": [-15.5, -10.0, -6.2, -3.5], "spread": [1.0, 0.8, 0.6, 0.6]}}, "desorption_of_its_by_product": {"log10_prefactor_per_second_at_250_C": 14.1, "arrhenius_activation_energy_eV_at_250_C": {"r²SCAN+rVV10": 0.17, "rev-vdW-DF2": 0.11, "optB88-vdW": 0.2}, "log10_rate_constant_per_second": {"r²SCAN+rVV10": [12.0, 12.4, 12.7, 12.8], "rev-vdW-DF2": [12.8, 13.0, "at once", "at once"], "optB88-vdW": [11.7, 12.2, 12.5, 12.7], "spread": [1.1, 0.8, null, null]}}}, {"equation": "C₂H₃O₂* → C₂H₂O + HO*", "note": "By r²SCAN+rVV10 at 350 °C its product mostly falls back, so its rate rests on the assumed further step, and would be higher if that is quicker, as when its parts move apart on the metal or one of them desorbs.", "vibrations": "estimated", "over_its_transition_state": {"log10_prefactor_per_second_at_250_C": 13.4, "log10_rate_constant_per_second": {"r²SCAN+rVV10": [-28.4, -20.4, -15.0, -11.0], "rev-vdW-DF2": [-25.0, -17.7, -12.7, -9.1], "optB88-vdW": [-25.0, -17.7, -12.7, -9.1], "spread": [3.4, 2.7, 2.3, 1.9]}}}]}, "notes_on_the_results": {"doubts": ["In C₂H₃O₂* → C₂H₂O + HO* nothing was followed to the gas. Its products lie where the path ended, which may be far above their lowest places. So the molecule may decompose nearly as fast as it crosses that top."]}, "run_times": ["r²SCAN+rVV10 relaxation, with the learned potential PET-MAD choosing the steps, 2 runs (181 to 184 atoms): 268 to 560 s each on 16 vCPUs (AMD EPYC, Intel Xeon).", "r²SCAN+rVV10 single point, with a search for lower electronic states, 8 runs (181 to 184 atoms): 2,264 to 7,533 s each on 16 vCPUs (AMD EPYC, Intel Xeon).", "search for the step's paths with the learned potential PET-MAD and D3(BJ), 2 runs (184 atoms): 6,399 to 9,158 s each on 32 vCPUs (AMD EPYC, Intel Xeon).", "r²SCAN+rVV10 search for saddles and their ends in the DFT code, with the learned potential PET-MAD choosing the steps, 2 runs (184 atoms): 6,397 to 19,166 s each on 16 vCPUs (AMD EPYC, Intel Xeon).", "r²SCAN+rVV10 relaxation of a molecule in the DFT code, with the learned potential PET-MAD choosing the steps (3 atoms): 68 s on 8 vCPUs (Intel Xeon).", "r²SCAN+rVV10 single point of a molecule in the DFT code, with a search for lower electronic states (3 atoms): 61 s on 8 vCPUs (Intel Xeon).", "rev-vdW-DF2 single point of a molecule in the DFT code, with a search for lower electronic states (3 atoms): 24 s on 8 vCPUs (AMD EPYC).", "optB88-vdW single point of a molecule in the DFT code, with a search for lower electronic states (3 atoms): 25 s on 8 vCPUs (AMD EPYC).", "RPBE single point of a molecule in the DFT code, with a search for lower electronic states (3 atoms): 14 s on 8 vCPUs (AMD EPYC).", "rev-vdW-DF2 single point, with a search for lower electronic states (184 atoms): 2,757 s on 16 vCPUs (Intel Xeon).", "optB88-vdW single point, with a search for lower electronic states (184 atoms): 1,636 s on 16 vCPUs (AMD EPYC).", "RPBE single point, with a search for lower electronic states (184 atoms): 2,848 s on 16 vCPUs (Intel Xeon).", "rev-vdW-DF2 single points on 3 structures in the DFT code, with a search for lower electronic states (184 atoms): 5,504 s on 16 vCPUs (Intel Xeon).", "optB88-vdW single points on 3 structures in the DFT code, with a search for lower electronic states (184 atoms): 5,936 s on 16 vCPUs (Intel Xeon).", "RPBE single points on 3 structures in the DFT code, with a search for lower electronic states (184 atoms): 4,603 s on 16 vCPUs (Intel Xeon).", "rev-vdW-DF2 single points on 2 structures in the DFT code, with a search for lower electronic states (184 atoms): 7,754 s on 16 vCPUs (Intel Xeon).", "optB88-vdW single points on 2 structures in the DFT code, with a search for lower electronic states (184 atoms): 7,408 s on 16 vCPUs (Intel Xeon).", "RPBE single points on 2 structures in the DFT code, with a search for lower electronic states (184 atoms): 7,313 s on 16 vCPUs (Intel Xeon).", "r²SCAN+rVV10 force constants by finite differences in the DFT code, 4 runs (181 to 184 atoms): 5,183 to 11,563 s each on 16 vCPUs (Intel Xeon).", "r²SCAN+rVV10 force constants by finite differences in the DFT code (3 atoms): 169 s on 8 vCPUs (Intel Xeon)."]}